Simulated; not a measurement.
{"material": "amorphous Sn₅₄Zn₄₆ oxide", "nominal_atomic_percent": {"O": 60.63, "Sn": 21.26, "Zn": 18.11}, "how_its_cells_were_made": "The learned potential PET-MAD-S 1.6 cooled 6 melts of about 99 atoms (starting temperature 3200 to 3700 K) at 71 to 230 K/ps, with its pressure corrected to DFT's, to 45% of their starting temperature, and then to 300 K in a few ps. VASP, in r²SCAN+rVV10 without spin, then relaxed each glass's atoms and volume at 0 K. Springs kept the hot anions from pairing. So fast a quench leaves more disorder than a real glass has, and the composition may really crystallise or unmix.", "cell": "Number 5 of 6. One cell's values scatter about the glass's.", "atoms_in_the_cell": {"O": 60, "Sn": 21, "Zn": 18}, "structure": {"method": "A learned potential's quench, last relaxed in r²SCAN+rVV10 by our DFT code.", "cubic_cell_side_angstrom": 10.75, "positions_angstrom": {"O": [[1.8, 1.14, 7.8], [5.11, 1.24, 8.46], [1.46, 9.61, 1.59], [1.73, 6.93, 2.55], [3.81, 0.73, 5.86], [6.22, 10.27, 1.23], [8.85, 8.95, 0.72], [3.16, 3.68, 7.6], [5.2, 9.27, 8.94], [1.11, 1.53, 2.18], [8.75, 5.41, 3.05], [6.67, 6.88, 9.45], [7.76, 2.37, 3.06], [10.12, 2.19, 4.25], [10.36, 6.61, 0.77], [10.39, 2.96, 9.66], [9.74, 5.83, 8.87], [1.12, 4.73, 3.83], [3.11, 4.55, 1.81], [2.62, 9.31, 7.47], [9.36, 10.67, 2.88], [0.34, 0.3, 10.37], [2.51, 2.42, 10.24], [5.38, 9.09, 6.3], [2.88, 10.26, 9.97], [4.9, 2.25, 3.79], [3.61, 7.36, 0.5], [5.8, 2.28, 0.35], [3.94, 9.55, 3.34], [4.69, 4.54, 10.03], [8.79, 1.73, 0.75], [1.36, 4.94, 9.83], [10.28, 7.36, 4.17], [0.7, 8.34, 9.56], [6.77, 5.29, 4.86], [6.09, 4.26, 2.37], [10.65, 4.05, 1.61], [4.61, 6.9, 3.29], [7.87, 9.03, 8.55], [6.79, 10.64, 3.78], [10.66, 3.13, 7.21], [7.67, 2.15, 5.73], [9.44, 4.96, 5.72], [10.1, 10.65, 8.06], [7.39, 7.76, 3.3], [7.35, 4.05, 8.09], [1.86, 2.48, 5.14], [3.76, 1.23, 1.65], [2.86, 6.7, 8.71], [3.69, 4.68, 5.11], [1.26, 5.48, 6.86], [7.93, 7.42, 6.47], [8.07, 4.59, 0.13], [5.13, 6.37, 7.14], [5.56, 3.25, 6.24], [7.62, 1.12, 9.01], [0.08, 8.03, 6.99], [8.74, 9.95, 5.46], [2.82, 7.18, 5.31], [0.99, 9.99, 4.89]], "Sn": [[0.21, 3.68, 5.33], [7.38, 3.09, 1.22], [4.29, 10.42, 7.47], [1.24, 10.12, 8.68], [3.73, 2.72, 5.74], [8.56, 0.88, 4.51], [2.11, 0.67, 0.65], [6.29, 7.95, 7.75], [3.13, 5.57, 10.63], [8.5, 6.52, 4.73], [1.44, 2.99, 8.57], [10.08, 4.79, 10.59], [10.62, 6.0, 2.67], [6.58, 3.33, 4.38], [5.07, 0.32, 2.84], [3.24, 5.78, 6.85], [7.78, 9.48, 2.34], [0.74, 6.71, 8.38], [9.17, 9.1, 7.09], [9.44, 1.16, 9.67], [2.98, 5.84, 3.64]], "Zn": [[9.98, 2.1, 2.24], [4.36, 2.65, 9.55], [8.01, 7.91, 10.2], [1.71, 0.61, 5.86], [1.05, 8.11, 5.24], [6.57, 5.0, 9.63], [6.81, 2.14, 7.54], [6.16, 0.37, 10.14], [4.5, 3.11, 1.75], [6.32, 6.15, 2.86], [6.35, 4.99, 6.76], [0.06, 8.59, 0.64], [4.52, 8.32, 4.74], [1.63, 3.36, 2.32], [0.59, 10.43, 3.15], [9.16, 4.43, 7.57], [3.6, 8.44, 9.67], [3.0, 8.41, 2.05]]}}, "density": {"method": "The volume that VASP's r²SCAN+rVV10 gave after the learned potential's quench.", "known_error": "It was 4% from the measured density (root mean square) in 45 oxide glasses and dense films.", "g_per_cm3": 6.19}, "thermal_conductivity": {"method": "Calculated by the harmonic theory of Allen and Feldman, in r²SCAN+rVV10 without spin, by our plane-wave PAW DFT code. That relaxed the cell's atoms again at its volume, to 0.003 eV/Å, and found its force constants by perturbation theory, at 500 eV and Γ. They were interpolated to 4×4×4 wavevectors, with the long-ranged forces of the Born charges. A mode's diffusivity sums its couplings to the others by the heat flux, and we gave that sum's delta function a Gaussian's standard deviation of 1 meV, which is four spacings of the lower half of the modes. The modes have Bose–Einstein statistics, and the structure is frozen at every temperature. Anharmonicity, the long free paths of sound waves, any electrons' heat and a film's interfaces are left out.", "known_error": "It usually reads low, and it failed its check on films. For about 55 bulk oxide glasses at room temperature, it gave a median 0.8 of the measured value, and 0.65 to 1.1 for eight in ten. About a quarter of those were measured as diffusivities, which we multiplied by our own heat capacities. For 19 oxide and nitride films the median was 0.8 too, but that range was 0.5 to 1.6, and it predicted the changes between one laboratory's films no better than assuming none. In–Zn and In–Ga–Zn oxides read 0.45 to 0.75, and no oxide of Hf or Zr could be checked. Other temperatures are nearly unchecked, and the cold values can be much lower still, as Si₃N₄'s was at 100 K.", "at_300_k_w_per_m_k": 0.757, "along_x_y_and_z_at_300_k_w_per_m_k": [0.758, 0.739, 0.774], "by_temperature_w_per_m_k": {"100 K": 0.428, "150 K": 0.558, "200 K": 0.649, "250 K": 0.712, "300 K": 0.757, "400 K": 0.812, "500 K": 0.843, "600 K": 0.861}}, "dielectric_response": {"method": "Perturbation theory in r²SCAN+rVV10 by our DFT code, on a shifted 2×2×2 mesh, with the ions' part from the harmonic modes at Γ. One soft mode can dominate that part in a cell.", "known_error": "These weren't themselves checked against measurements. In 356 oxide cells both constants were a median 2% above those of a method in VASP, whose static constant erred by about 25% against measured oxides. That one was 1.6 to 1.8 times too high for five of nine films with much La or Zr, and only 0.4 to 0.6 of the four highest measured constants, those of Nb₂O₅, SrTa₂O₆, LaLuO₃ and a bismuth borate.", "electronic_dielectric_constant": 4.2, "static_dielectric_constant": 15.4, "mean_born_charges_e": {"O": -2.05, "Sn": 3.97, "Zn": 2.2}}, "notes_on_the_results": {"remarks": ["1 of the 6 melts showed Bragg peaks at first, and ended amorphous only when cooled again, faster."]}, "run_times": ["r²SCAN+rVV10 relaxation, perturbation theory with a field and Allen–Feldman sums in our DFT code (99 atoms): 594 s on 16 vCPUs (AMD EPYC)."]}